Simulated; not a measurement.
{"formula": "MoGe2", "space_group": "I4/mmm", "property": "surface energy and work function", "of": {"face": "(1 1 0)", "termination": "MoGe2, with MoGe2 at 2.35 Å beneath it as cut"}, "method": {"name": "r²SCAN on a slab", "program": "dft", "known_error": "In our r²SCAN tests, work functions were 0.2 eV too low on average and up to 0.7 (37 faces of 16 crystals), and five elements' mean surface energies within 21% of measurement; compounds' are untested."}, "notes": ["The surface stress is rough: in our test on one face of a metal, it went from 0.8 to 1.9 N/m with the mesh and the thickness.", "The cut breaks 20.8 Mo–Ge (2.69 Å), 10.4 Ge–Ge (2.76 Å) and 10.4 Mo–Mo (3.32 Å) bonds per nm², for the two new faces together.", "The slab is bare and stoichiometric. A learned potential (PET-OMat) chose its cut and starting positions, from which r²SCAN relaxed it. A reconstruction may have been missed, and no other thickness was tried.", "The remaining notes are on the crystal's structure and ground state.", "A real form can lie above another if it is made at high pressure or temperature. DFT can also misrank two forms, as r²SCAN puts rutile above anatase, and hcp Co above bcc."], "values": {"surface_energy_J_per_m2": 1.85, "work_function_eV": 4.19, "tensile_surface_stress_averaged_over_directions_N_per_m": 1.1, "outer_atoms_move_out_from_slab_middle_A": {"Mo": -0.15, "Ge": 0.04}}, "structure": {"cell": {"a": 3.319, "c": 8.192}, "sites": [["Mo", "2a", 0, 0, 0], ["Ge", "4e", 0, 0, 0.3383]], "relaxed_in": "r²SCAN", "starting_structure": "a calculated one from the Materials Project", "slab": {"atoms": 21, "thickness_A": 16.4, "surface_cell": {"a": 4.69, "b": 4.72, "gamma": 119.8}}}, "ground_state": {"method": "r²SCAN", "program": "dft", "energy_above_hull_meV_per_atom": 47, "magnetic_order": "none"}, "notes_on_the_results": {"notes": ["The remaining notes are on the crystal's structure and ground state.", "The crystal lies 47 meV per atom above another structure of this formula, a measured one (COD 1528384) in space group Pnma."]}, "run_times": {"this_property": ["The learned potential PET-OMat, screening and relaxations of candidate slabs, 3 runs (at most 112 atoms): from 19 s (1 face) to 39 s (12 faces) on 16 vCPUs, summing to 78 s.", "r²SCAN relaxation in a fixed cell, 3 runs (cell with vacuum): from 13 s (12 atoms, 121 k-points, 4 steps) to 44 s (21 atoms, 64 k-points, 5 steps) on 16 vCPUs (AMD EPYC), summing to 88 s.", "r²SCAN single point, 4 runs: from 13 s (3 atoms, 4,032 k-points) to 29 s (12 atoms, 289 k-points, cell with vacuum) on 4 vCPUs (AMD EPYC), summing to 75 s.", "r²SCAN single point, 2 runs (cell with vacuum): 28 s (21 atoms, 144 k-points) and 41 s (15 atoms, 289 k-points) on 16 vCPUs (Intel Xeon).", "Together these used 68 vCPU-minutes.", "These runs were for 3 cuts of its faces together."]}}